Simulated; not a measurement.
{"formula": "CaAuSb", "space_group": "R3m", "property": "plasma frequency and Fermi velocity", "method": {"name": "r²SCAN+rVV10", "program": "The DFT code and BoltzTraP2 26.3.1", "known_error": "In our tests on 28 metals, its plasma frequencies missed the measured ones by 13% in the median and were mostly too high, most of all in the magnets Fe and FeSn, at 1.7 and 2.6 times the measured."}, "notes": ["BoltzTraP2 interpolated the bands from 144 irreducible k-points. The sums over the Fermi surface are at 300 K, without spin–orbit coupling. The plasma frequency is Drude's, unscreened. All electrons are taken to have one mean free path λ, which isn't calculated. Correlations that make electrons heavier are left out."], "values": {"plasma_frequency_eV": 1.79, "rms_fermi_velocity_1e5_m_per_s": 4.18, "resistivity_times_mean_free_path_1e-16_ohm_m2": 68.6, "lowest_plasma_frequency_eV": 1.41, "highest_plasma_frequency_eV": 1.95, "resistivity_times_mean_free_path_along_best_axis_1e-16_ohm_m2": 59.9, "resistivity_times_mean_free_path_along_worst_axis_1e-16_ohm_m2": 96.8}, "structure": {"cell": {"a": 4.633, "c": 24.812}, "sites": [["Ca", "3a", 0, 0, 0], ["Ca", "3a", 0, 0, 0.1643], ["Au", "3a", 0, 0, 0.2827], ["Au", "3a", 0, 0, 0.7579], ["Sb", "3a", 0, 0, 0.409], ["Sb", "3a", 0, 0, 0.582]], "relaxed_in": "r²SCAN+rVV10", "starting_structure": "a calculated one from the Alexandria database"}, "ground_state": {"method": "r²SCAN+rVV10", "program": "dft", "energy_above_hull_meV_per_atom": 57, "magnetic_order": "none"}, "notes_on_the_results": {"notes": ["The plasma frequency is 1.95 eV in the ab plane and 1.41 along c, with a root mean square of 1.79. On their own k-mesh, these sums have 0.18 states per eV and atom at the Fermi level.", "The resistivity times λ is 59.9 × 10⁻¹⁶ Ω m² in the ab plane and 96.8 along c, with a harmonic mean of 68.6.", "The remaining notes are on the crystal's structure and ground state.", "The crystal lies 57 meV per atom above another structure of this formula, one from OQMD in space group P6_3mc.", "Another structure of this formula, a measured one (COD 1510062) in space group P6_3/mmc, lies 46 meV per atom below the crystal."]}, "run_times": {"this_property": ["r²SCAN+rVV10 single point with band energies (6 atoms, 338 k-points, bands at 58 k-points): 24 s on 4 vCPUs (Intel Xeon).", "r²SCAN+rVV10 single point with band energies, 2 runs (6 atoms, 338 k-points): 15 s (bands at 144 k-points) and 25 s (bands at 320 k-points) on 16 vCPUs (Intel Xeon).", "BoltzTraP2, band interpolation and Boltzmann transport, 2 runs (6 atoms, 5 bands): 2 s (58 irreducible k-points) and 3 s (144 irreducible k-points) on 4 vCPUs (AMD EPYC).", "Together these used 13 vCPU-minutes."]}}